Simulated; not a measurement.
{"formula": "Y8Co5", "space_group": "P2_1/c", "property": "magnetic ordering temperature, exchange couplings and magnons", "method": {"name": "r²SCAN linear response, with a classical Monte Carlo", "program": "The DFT code and UppASD 6.0.2"}, "notes": ["These values belong to the calculated collinear order, which may well not be the real one, and another order would have others.", "The spins are turned slightly, with all the electrons free to relax, and the energy is mapped on E = −Σ J e·e over pairs of unit vectors, so a positive J favours parallel spins.", "The response is on a k-mesh of 50 points, with 532 empty bands and a smearing of 0.1 eV.", "The Curie–Weiss temperature is much rougher than an ordering temperature, and can have the wrong sign where couplings compete.", "A coupling's neighbours are the number of such pairs that an atom of its first site has, on average.", "An element's sites are numbered as they come in the structure.", "The remaining notes are on the crystal's structure and ground state.", "r²SCAN puts the magnetic metals Cr, Fe and Co too low in energy beside many of their compounds, so one that has been made can seem unstable, most of all where that element is among its competing phases.", "r²SCAN can give a metal moments that are too large, or that the real one lacks, and can choose the wrong order."], "caution": "Some of these results are doubtful; see the notes after them.", "structure": {"cell": {"a": 7.119, "b": 7.251, "c": 24.562, "beta": 101.61}, "sites": [["Y", "4e", -0.0025, 0.1807, 0.1656], ["Y", "4e", 0.134, 0.0157, 0.5651], ["Y", "4e", 0.1798, 0.6899, 0.197], ["Y", "4e", 0.2246, 0.1573, 0.9431], ["Y", "4e", 0.3269, 0.1807, 0.8002], ["Y", "4e", 0.307, 0.5438, 0.5828], ["Y", "4e", 0.3571, 0.686, 0.9626], ["Y", "4e", 0.478, 0.6754, 0.8249], ["Co", "4e", 0.0173, 0.6432, 0.4834], ["Co", "4e", 0.1273, 0.5216, 0.7734], ["Co", "4e", 0.1724, 0.0517, 0.364], ["Co", "4e", 0.3435, 0.0265, 0.2188], ["Co", "4e", 0.4839, 0.1079, 0.4051]], "relaxed_in": "r²SCAN", "starting_structure": "a measured one from the Crystallography Open Database"}, "values": {"neel_temperature_K": 268, "mean_field_temperature_K": 949, "curie_weiss_temperature_K": 674, "model_keeps_the_order": true, "magnon_bandwidth_meV": 681, "fastest_magnon_speed_km_per_s": 28, "slowest_magnon_speed_km_per_s": 17, "mean_spins_within_spheres_μB": {"Co1": 1.34, "Co2": 1.43, "Co3": 1.47, "Co4": 1.3, "Co5": 1.33}, "chief_couplings": [{"pair": "Co2–Co3", "distance_Å": 2.25, "neighbours": 1, "spins": "parallel", "J_meV": 143.4}, {"pair": "Co1–Co1", "distance_Å": 2.26, "neighbours": 1, "spins": "parallel", "J_meV": 131.8}, {"pair": "Co2–Co4", "distance_Å": 2.26, "neighbours": 1, "spins": "parallel", "J_meV": 135.9}, {"pair": "Co3–Co5", "distance_Å": 2.28, "neighbours": 1, "spins": "parallel", "J_meV": 118.4}, {"pair": "Co2–Co5", "distance_Å": 3.81, "neighbours": 1, "spins": "parallel", "J_meV": 9.8}, {"pair": "Co3–Co4", "distance_Å": 4.0, "neighbours": 1, "spins": "parallel", "J_meV": 16.0}, {"pair": "Co4–Co4", "distance_Å": 4.37, "neighbours": 2, "spins": "opposed", "J_meV": -7.5}, {"pair": "Co1–Co3", "distance_Å": 4.46, "neighbours": 1, "spins": "opposed", "J_meV": -5.9}, {"pair": "Co1–Co5", "distance_Å": 5.15, "neighbours": 1, "spins": "opposed", "J_meV": -18.8}]}, "ground_state": {"method": "r²SCAN", "program": "dft", "energy_above_hull_meV_per_atom": 42, "magnetic_order": "antiferromagnetic"}, "notes_on_the_results": {"notes": ["In this calculation it is a metal. Its k-mesh is coarser than usual, since the response on the usual one is too large for what a run is given here, so the couplings are less well converged.", "All of one atom's couplings add up to: Co1 +189, Co2 +299, Co3 +296, Co4 +191, Co5 +171 meV. In such a sum each counts as positive where it favours this order. The model fades them out between 7 and 14 Å, and each sum is of the faded ones, though the chief couplings are given whole. In the model, parallel spins lie 31 meV per spin above this order, with the structure held.", "In the model this order is stable against every small turn, so no spiral, canting or other order lies lower.", "The magnons are from linear spin-wave theory without anisotropy. The higher magnons would be broadened by the electrons' spin flips."]}, "run_times": {"this_property": ["r²SCAN single point (52 atoms, 18 k-points, spin-polarised, light settings): 50 s on 16 vCPUs (AMD EPYC).", "r²SCAN single point with exchange couplings, out of memory (52 atoms, 98 k-points, spin-polarised): 27 s on 32 vCPUs (AMD EPYC).", "r²SCAN single point with exchange couplings (52 atoms, 50 k-points, spin-polarised): 8.5 h on 32 vCPUs (Intel Xeon).", "UppASD, classical Heisenberg Monte Carlo temperature scan with the model's ground state and spin waves (20 spins and 1,842 couplings per cell, supercells of some thousands of spins): 39 s on 16 vCPUs (AMD EPYC).", "Together these used 274 vCPU-hours."]}}